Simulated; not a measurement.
{"formula": "Mg5Au6Ga", "space_group": "Immm", "property": "orbital make-up of the electronic states", "method": {"name": "r²SCAN, with Löwdin's projections of the states", "program": "our DFT code", "known_error": "In our tests on 61 crystals, our DFT code and VASP agreed within 0.05 eV on a centre and 1 point on a share nine times in ten, but another choice of orbitals often changes a share by 10 to 60% of itself, and typically moves a centre by 0.1 eV, or by 0.3 for an early metal's d and 0.7 for a metal's p."}, "notes": ["Our DFT code projects the states on free atoms' orbitals, made orthogonal by Löwdin's method, and our own script averages over energy, so counts and shares are approximate.", "A shell's centre is the mean energy of the middle 80% of its filled states, over all its element's atoms, and its marks are the means around their 10% and 90% points. Its count includes its share of the bonds, so a formally empty shell has one too.", "Energies are from the Fermi level, and states are counted down to −12 eV, or −17 for Ga 4s and Ga 4p. A shell may have gaps between its marks, so its centre is a mean and needn't be a level. Weight in a distant band can pull a mark far out, and the centre too.", "Densities of states are of both spins, and are converged to about 5%, except beside narrow peaks and in dips. Those at the Fermi level are averaged over about 0.1 eV, so beside a steep edge they take in its tail.", "These states are calculated without spin–orbit coupling, which would split Au 5d."], "caution": "Some of these results are doubtful; see the notes after them.", "values": {"filled_shells": {"Au 5d": {"electrons_per_atom": 9.8, "centre_eV": -5.16, "lower_mark_eV": -6.3, "upper_mark_eV": -3.9}, "Ga 4s": {"electrons_per_atom": 1.5, "centre_eV": -6.64, "lower_mark_eV": -9.7, "upper_mark_eV": -1.2}, "Ga 4p": {"electrons_per_atom": 2.9, "centre_eV": -4.06, "lower_mark_eV": -7.4, "upper_mark_eV": -0.7}}, "states_at_the_fermi_level_per_eV_per_atom": 0.26, "mean_states_per_eV_per_atom_in_ranges_from_the_fermi_level": {"−1.5 to 0 eV": 0.27, "−0.3 to 0 eV": 0.25, "0 to 0.3 eV": 0.27, "0 to 1.5 eV": 0.26}, "shares_at_the_fermi_level_percent": {"Ga 4p": 13, "Au 5d": 10, "Ga 4s": 3, "the rest": 74}, "states_at_the_fermi_level_per_eV_per_atom_of_its_element": {"Au 5d": 0.051, "Ga 4s": 0.09, "Ga 4p": 0.41}}, "structure": {"cell": {"a": 4.569, "b": 6.642, "c": 13.703}, "sites": [["Mg", "2a", 0, 0, 0], ["Mg", "4i", 0, 0, 0.3279], ["Mg", "4j", 0.5, 0, 0.1647], ["Au", "4h", 0, 0.2413, 0.5], ["Au", "8l", 0, 0.2561, 0.1637], ["Ga", "2d", 0.5, 0, 0.5]], "relaxed_in": "r²SCAN", "starting_structure": "a calculated one from the Alexandria database"}, "ground_state": {"method": "r²SCAN", "program": "our DFT code", "energy_above_hull_meV_per_atom": 19, "magnetic_order": "none"}, "notes_on_the_results": {"notes": ["Within 1.5 eV of the Fermi level the density of states, per eV and atom and averaged over about 0.1 eV, is highest (0.30) at the upper end of that range. Within 1.5 eV of the Fermi level it is lowest (0.25) at −0.25 eV.", "The rest of the states lies in shells that aren't named, such as most elements' outer s, or in no orbital, as between the atoms. At the Fermi level it is so large that the named shells are a poor description. Most metals' empty p shells aren't projected on, so their neighbours' counts and shares take in part of that weight."]}, "run_times": {"this_property": ["Our DFT code, r²SCAN single point with density of states (12 atoms, 8×8×8 k-mesh, 15×15×15 k-mesh for the density of states): 53 s on 16 vCPUs (AMD EPYC)."]}}